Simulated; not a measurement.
{"formula": "Ag3HfF7", "space_group": "Cm", "property": "Seebeck coefficient against doping and temperature", "of": {"carriers": "holes"}, "method": {"name": "Boltzmann equation at a constant relaxation time, on HSE06's bands with spin–orbit coupling, as our own script fitted them to its levels and r²SCAN's", "program": "The DFT code and BoltzTraP2 26.3.1", "known_error": "In our only tests with gaps over 1 eV in r²SCAN, on three oxides and TiCoSb, whose gaps reach 2.2 eV, it fell short of all 14 measured coefficients, typically by a third."}, "notes": ["BoltzTraP2 interpolated the bands from 150 k-points that symmetry leaves distinct, and misses further points near the edges by about 1 meV.", "Each mass is that of one parabolic band with as many holes and the same conductivity or Seebeck coefficient.", "The values without an axis are for grains of all orientations side by side. In so low a symmetry the axes are the conductivity's principal ones, which are found anew at each doping and temperature.", "While one sign of carrier conducts, the coefficient depends on how the relaxation time changes with energy, and not on its length. The second set of values has scattering in proportion to the density of states, which in doped crystals missed measurements by more, nearly always falling short, and sometimes had the wrong sign.", "Doping only moves the Fermi level in the static crystal's bands, which is crude at 10²¹ per cm³. Phonon drag and polarons are left out, and whether the crystal can be so doped or so heated isn't calculated.", "The remaining notes are on the crystal's structure and ground state.", "r²SCAN puts Cu's and Ag's filled d levels too high, so such a compound's gap is typically 1 to 2 eV too narrow, and can close."], "caution": "Some of these results are doubtful; see the notes after them.", "structure": {"cell": {"a": 7.723, "b": 7.587, "c": 6.26, "beta": 119.99}, "sites": [["Ag", "2a", 0, 0, 0], ["Ag", "4b", 0.0086, 0.2142, 0.6043], ["Hf", "2a", 0.5547, 0, 0.1056], ["F", "2a", 0.3402, 0, 0.2049], ["F", "2a", 0.6288, 0, 0.8291], ["F", "2a", 0.8664, 0, 0.2779], ["F", "4b", 0.1432, 0.2883, 0.3343], ["F", "4b", 0.364, 0.1878, 0.8619]], "relaxed_in": "r²SCAN", "starting_structure": "a calculated one from the Alexandria database"}, "values": {"net_doping_per_cm3": [1e+18, 1e+19, 1e+20, 1e+21], "seebeck_coefficient_microvolt_per_K": {"300 K": [816, 617, 419, 220], "600 K": [854, 656, 458, 258], "900 K": [878, 680, 482, 282]}, "seebeck_coefficient_with_scattering_by_density_of_states_microvolt_per_K": {"300 K": [795, 596, 398, 203], "600 K": [849, 651, 453, 254], "900 K": [879, 680, 482, 283]}, "seebeck_coefficient_by_axis_microvolt_per_K": {"best conducting": {"300 K": [812, 614, 415, 217], "600 K": [848, 649, 450, 250], "900 K": [868, 670, 471, 271]}, "second": {"300 K": [820, 622, 423, 224], "600 K": [870, 672, 473, 274], "900 K": [901, 703, 504, 306]}, "third": {"300 K": [830, 632, 434, 235], "600 K": [871, 673, 474, 275], "900 K": [897, 699, 500, 301]}}, "conductivity_over_relaxation_time_1e18_per_ohm_m_s": {"300 K": [0.0018, 0.018, 0.18, 1.7], "600 K": [0.0011, 0.011, 0.11, 1.0], "900 K": [0.00077, 0.0077, 0.077, 0.74]}, "conductivity_over_relaxation_time_by_axis_1e18_per_ohm_m_s": {"best conducting": {"300 K": [0.0038, 0.038, 0.38, 3.6], "600 K": [0.0023, 0.023, 0.23, 2.2], "900 K": [0.0015, 0.015, 0.15, 1.5]}, "second": {"300 K": [0.00085, 0.0085, 0.084, 0.8], "600 K": [0.00057, 0.0057, 0.056, 0.54], "900 K": [0.00044, 0.0044, 0.044, 0.42]}, "third": {"300 K": [0.00062, 0.0062, 0.062, 0.6], "600 K": [0.00044, 0.0044, 0.044, 0.42], "900 K": [0.00033, 0.0033, 0.033, 0.32]}}, "fermi_level_below_the_valence_band_top_eV": {"300 K": [-0.2, -0.14, -0.08, -0.02], "600 K": [-0.44, -0.32, -0.2, -0.08], "900 K": [-0.7, -0.52, -0.34, -0.16]}, "conductivity_mass_in_electron_masses": {"300 K": [16, 16, 16, 17], "600 K": [26, 26, 26, 27], "900 K": [37, 37, 37, 38]}, "seebeck_mass_in_electron_masses": {"300 K": [12, 12, 12, 11], "600 K": [8.2, 8.2, 8.1, 7.8], "900 K": [6.6, 6.6, 6.5, 6.3]}, "highest_power_factor_over_relaxation_time_1e10_W_per_m_K2_s": {"300 K": 8.0, "600 K": 6.9, "900 K": 5.9}, "doping_at_that_power_factor_per_cm3": {"300 K": 1e+21, "600 K": 1e+21, "900 K": 1e+21}, "seebeck_coefficient_at_that_power_factor_microvolt_per_K": {"300 K": 220, "600 K": 258, "900 K": 282}, "gap_of_these_bands_eV": 3.39}, "ground_state": {"method": "r²SCAN", "program": "dft", "energy_above_hull_meV_per_atom": 14, "magnetic_order": "none"}, "notes_on_the_results": {"notes": ["The holes are so heavy that they may hop rather than move in bands, which the calculation assumes.", "The bands are r²SCAN's, corrected by a fit to HSE06's own levels at 40 k-points. Near the edges the fit misses a point that is left out of it by about 6 meV, on average.", "The bands have a gap of 3.39 eV, against a gap of 1.94 eV in r²SCAN with spin–orbit coupling.", "Within 0.3 eV of their top, the valence bands have maxima at a point near k = (0.94, 0.06, −0.19) (one valley, in one spin–orbit branch), at the zone-boundary point k = (0, 1, 0) (one valley, in one spin–orbit branch, 0.02 eV lower), at the zone-boundary point k = (0.5, 0.5, −0.5) (2 valleys, in one spin–orbit branch, 0.03 eV lower), at a point near k = (0.08, 0.36, −0.5) (2 valleys, in one spin–orbit branch, 0.08 eV lower) and further off at other points. Here k is in the reciprocal axes of the conventional cell. Valleys with a barrier of under 15 meV between them count as one. Where the coupling parts the spins, a valley that is named for a point may lie beside it.", "The highest power factor is sought among the dopings of 10¹⁷ to 10²¹ per cm³ that give the coefficient the carriers' own sign, and leave the Fermi level within 0.5 eV of the gap. At 300, 600 and 900 K it is still rising at one of those limits."]}, "run_times": {"this_property": ["r²SCAN+SOC single point with band energies, 4 runs (11 atoms, 60 k-points): from 9 s (bands at 35 k-points) to 24 s (bands at 10 k-points) on 16 vCPUs, summing to 80 s.", "Gaussian-process model of a hybrid's correction to the bands, 3 runs: 1 to 2 s each on 4 vCPUs (AMD EPYC), summing to 4 s.", "HSE06+SOC single point with band energies, 2 runs (11 atoms, 3×3×3 k-mesh, light settings): 3.1 min (bands at 12 k-points) and 3.9 min (bands at 18 k-points) on 16 vCPUs (Intel Xeon).", "BoltzTraP2, band interpolation and Boltzmann transport (11 atoms, 24 bands, 150 irreducible k-points): 9 s on 4 vCPUs (AMD EPYC).", "BoltzTraP2, band interpolation and search for valleys (11 atoms, 24 bands, 150 irreducible k-points): 3 s on 4 vCPUs (AMD EPYC).", "Together these used 2.2 vCPU-hours."]}}